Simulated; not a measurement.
{"formula": "BaAgSb", "space_group": "P6_3/mmc", "property": "pair of antisites", "of": {"defect": "Ag and Sb on each other's sites", "charge": 0}, "method": {"name": "r²SCAN+rVV10 supercell, relaxed in a fixed cell", "program": "dft", "known_error": "It wasn't checked against measurement; in our tests larger cells changed it by up to 0.52 eV, and may change it by more where the two atoms aren't neighbours or leave their sites."}, "notes": ["Two nearby atoms of unlike elements, from among Ag, Ba and Sb, were exchanged in a supercell of 60 atoms that repeats every 12.5 Å, and all atoms were relaxed in the fixed cell.", "Only the neutral defect was calculated, though in a crystal with a gap a charged one may cost less.", "The values leave out spin–orbit coupling.", "The remaining notes are on the crystal's structure and ground state.", "With spin–orbit coupling a gap in r²SCAN+rVV10 is usually too narrow, so it needn't be nearer the real one than the gap without."], "caution": "The crystal's structure or ground state is in some doubt; see the notes after the results.", "structure": {"cell": {"a": 4.843, "c": 9.202}, "sites": [["Ba", "2a", 0, 0, 0], ["Ag", "2c", "1/3", "2/3", 0.25], ["Sb", "2d", "1/3", "2/3", 0.75]], "relaxed_in": "r²SCAN+rVV10", "starting_structure": "a calculated one from the Materials Project"}, "values": {"energy_to_exchange_two_nearby_atoms_eV": 2.42}, "ground_state": {"method": "r²SCAN+rVV10", "program": "dft", "energy_above_hull_meV_per_atom": 0, "magnetic_order": "none"}, "notes_on_the_results": {"notes": ["The cheapest pair that stays exchanged is Ag–Sb (2.80 Å), whose exchange takes 2.42 eV.", "The mean distance to the atoms that were nearest to each site goes from 2.80 to 2.94 Å with Sb on Ag's site (2 Sb and 1 Ag, which end at 2.79 to 3.14 Å) and from 2.80 to 2.77 Å with Ag on Sb's site (1 Sb and 2 Ag).", "The crystal's gap in r²SCAN+rVV10 is 0.26 eV, and the swap leaves 2.0 empty states in it, about 0.2 eV above the valence band (from −0.3 to 0.3 eV in this cell).", "A learned potential (PET-OMat) gave DFT its first guesses, and found no other low minimum by pushing the atoms around this pair, leaving aside any in which it goes back. Also relaxed: Ag–Ba (6.05 Å), 1.75 eV higher. Ag–Ba (3.62 Å) and Ba–Sb (3.62 Å) don't count, since on relaxing one of the two atoms goes back to its own site. But the exchange of Ag–Ba (3.62 Å) then leaves another defect, with an atom of Ag 2.6 Å from the nearest Ag site. That takes only about 1.7 eV, on the relaxation's k-points and with no further check, so the crystal may disorder more easily than its swap suggests. A further pair was relaxed only with that potential, which puts Ba–Sb (6.05 Å) higher, though it can misrank them.", "The remaining notes are on the crystal's structure and ground state.", "In r²SCAN+rVV10, a gap as narrow as this crystal's is often half the real one, or less."]}, "run_times": {"this_property": ["The learned potential PET-OMat, relaxations of a supercell with an antisite pair, 2 runs (60 atoms): 39 s (2 defect positions) and 51 s (3 defect positions) on 16 vCPUs.", "r²SCAN+rVV10 relaxation in a fixed cell, 7 runs (60 atoms, 9 k-points): from 35 s (4 steps) to 4.3 min (20 steps) on 16 vCPUs (AMD EPYC), summing to 13 min.", "r²SCAN+rVV10 single point, 12 runs (60 atoms): from 84 s (9 k-points, spin-polarised) to 2.6 min (3×3×3 k-mesh) on 16 vCPUs (AMD EPYC), summing to 20 min.", "r²SCAN+rVV10 single point, 2 runs (6 atoms): 9 s (90 k-points) and 16 s (270 k-points) on 4 vCPUs (AMD EPYC).", "Together these used 9.2 vCPU-hours.", "Its runs, timed or not, include those on the perfect crystal."]}}